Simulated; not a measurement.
{"formula": "Rh5InAl4", "space_group": "P4/mmm", "property": "electric field gradients and quadrupole couplings", "method": {"name": "r²SCAN", "program": "dft", "known_error": "In our tests on 74 crystals, 83 quadrupole couplings of various elements lay typically 10% from the measured ones, and within 25% four times in five, though small ones can be far off."}, "notes": ["The gradients are for atoms at rest. Vzz is the tensor's principal value of largest size. A coupling is the size of eQVzz/h, for the isotope's tabulated quadrupole moment Q (Stone, IAEA, INDC(NDS)-0833, 2021). A site's number counts its element's sites in the structure's order.", "Spin–orbit coupling is left out, which can move the gradients at and beside In. In our tests it moved some heavy elements' by next to nothing, and Bi's in Bi₂Se₃ by over half."], "caution": "Some of these results are doubtful; see the notes after them.", "structure": {"cell": {"a": 2.971, "c": 15.715}, "sites": [["Rh", "1a", 0, 0, 0], ["Rh", "2g", 0, 0, 0.1892], ["Rh", "2g", 0, 0, 0.3791], ["In", "1d", 0.5, 0.5, 0.5], ["Al", "2h", 0.5, 0.5, 0.0958], ["Al", "2h", 0.5, 0.5, 0.2881]], "relaxed_in": "r²SCAN", "starting_structure": "a calculated one from the Alexandria database"}, "values": {"sites": {"Rh1": {"Vzz_1e21_V_per_m2": -0.9, "asymmetry": 0.0}, "Rh2": {"Vzz_1e21_V_per_m2": null}, "Rh3": {"Vzz_1e21_V_per_m2": 2.29, "asymmetry": 0.0}, "In": {"Vzz_1e21_V_per_m2": -6.05, "asymmetry": 0.0, "isotope": "115In", "quadrupole_coupling_size_MHz": 113, "highest_NQR_line_MHz": 18.8}, "Al1": {"Vzz_1e21_V_per_m2": -0.03}, "Al2": {"Vzz_1e21_V_per_m2": -0.05, "asymmetry": 0.0, "Vzz_axis": "along c", "isotope": "27Al", "quadrupole_coupling_size_MHz": 0.189, "highest_NQR_line_MHz": 0.057}}}, "ground_state": {"method": "r²SCAN", "program": "dft", "energy_above_hull_meV_per_atom": 4, "magnetic_order": "none"}, "notes_on_the_results": {"notes": ["In 10²¹ V/m², Vzz comes out as −0.24 (asymmetry 0.00) at Rh2. That isn't given as a value, since it changes much with the k-points.", "By Löwdin's projections, Al1's p orbital along the axis of Vzz holds 0.73 electrons, and the two across it 0.72 each on average; Al2's p orbital along the axis of Vzz holds 0.73 electrons, and the two across it 0.71 each on average. These counts move charge from anions to cations, so they compare only between sites with like neighbours, and to about 0.03 electron. In our tests an imbalance of under 0.2 electron followed the gradient poorly.", "At Rh1, Rh3 and In, a coarser mesh of k-points may change the gradient by up to a quarter, or by 0.04 × 10²¹ V/m² where it is small.", "At Al1 the asymmetry comes out as 0.00, with Vzz along c, and 27Al's coupling and highest NQR line as 0.113 and 0.034 MHz. Only Vzz is given as a value, and it shows only that the gradient is near zero, since in a metal so small a one may be mostly the k-mesh's noise."]}, "run_times": {"this_property": ["r²SCAN single point with electric field gradients (10 atoms, 2,904 k-points): 13 s on 16 vCPUs (AMD EPYC).", "r²SCAN single point with electric field gradients (10 atoms, 1,350 k-points): 21 s on 4 vCPUs (AMD EPYC).", "r²SCAN single point (10 atoms, 676 k-points): 18 s on 4 vCPUs (AMD EPYC).", "Together these used 6.1 vCPU-minutes."]}}